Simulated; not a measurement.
{"step": "SiF2I2* → SiFI2* + F*", "face": "C49-TiSi₂(021)", "about": "Part of a network of reactions for the thermal atomic layer deposition of TiSi2 on itself. The slab was cut from the crystal at rev-vdW-DF2's lattice (a = 3.537, b = 13.585, c = 3.572 Å), and is 8.6 Å thick, with its lowest 56% of atoms held and Si outermost. In rev-vdW-DF2 it had the lowest surface energy, by only 0.1%, of 34 endings of 9 low-index faces that aren't polar, each in its smallest cell, at chemical potentials midway between those of the film's equilibria with its two neighbouring solids. In rev-vdW-DF2's tests of this slab with Cl, CO and an adatom, a finer k-mesh than the energies' moved an energy of adsorption by up to 0.010 eV (0.7%), a wider cell (where the site was the same) by 0.01 eV (0.8%), and more held layers by 0.04 eV (3.3%), where the percentages are of those energies' mean size. By rev-vdW-DF2's static energies this ending would take up more Si even at the film's Si-poor limit, so a lone fragment here binds to a face that would probably be partly covered. The solid TiSi2 of a cycle's reactions is the usual form, against which this one's static energy is -0.015 eV an atom in rev-vdW-DF2. The film is taken to be this form of the crystal, though it may grow in another, or be amorphous.", "method": "Plane-wave PAW DFT in our DFT code. rev-vdW-DF2 made the structures and vibrations, from starts that learned potentials proposed, and r²SCAN+rVV10, optB88-vdW and RPBE are single points on those structures. optB88-vdW is close kin to rev-vdW-DF2, so their agreement shows little, and RPBE has no dispersion, so it binds large fragments too weakly. A star marks what is adsorbed. Each fragment is alone in its cell on a clean face, where a film that grows is crowded and rough. Energies are electronic, with no zero-point energy unless they say so. The slab is Ti30Si60, with its lowest 50 atoms held, in a cell of 1.36 nm² by 27.5 Å, with a dipole correction. Its k-mesh is 2×2 shifted for structures and 3×3 for energies, which are extrapolated from a Gaussian smearing of 0.2 eV. Each energy had a search for lower electronic states. rev-vdW-DF2's also tested for a magnet, and the other methods have spin only where it found one. Wavenumbers are with the slab held still, so by the reduced mass the stretch of a bond to one of its atoms is too low, by up to about half where that atom is much the lighter. Reactants and products are each at their lowest found, and apart, from runs that aren't among those timed here. For a metal complex that any cycle doses, a whole silane, H2, O2, O3 and N2O, that is only among the forms in which it lands from the gas. Free molecules and solids were relaxed in rev-vdW-DF2 too, in cells and meshes of their own, and each method has one cutoff for them and the slab. Atoms count as bonded within 1.22 times the sum of their covalent radii plus 0.1 Å, and hollows of different stacking aren't told apart.", "search": "The learned potential PET-MAD began 36 scans and 80 guesses with the bonds half made, and refined the lowest. Another learned potential climbed from 32 copies of the lowest tops. DFT tried 1 of the lowest paths, and a lower one may exist. Moves between sites and conformers are taken to be faster than the step. One calculator jumped between all these structures, which is the likely cause of any warning on its trajectory's energy.", "known_errors": ["Against 15 barriers of small molecules on Ru, Rh, Ir and NiAl, derived from measurements (three are those of functionals that match molecular beams, one of them RPBE), the mean absolute error was 0.41 eV (46% of the mean size) in rev-vdW-DF2, 0.50 (55%) in r²SCAN+rVV10, 0.35 (39%) in optB88-vdW and 0.16 (18%) in RPBE. On average rev-vdW-DF2 put the 7 from the gas 0.56 eV (77%) too low, the 5 splittings on the surface 0.29 eV (31%) too low and the 3 recombinations 0.28 eV (22%) too high. In rev-vdW-DF2, 29 differences between them of over 0.2 eV (0.87 on average) were 58% off, and 86% had the right sign. So rev-vdW-DF2 missed our pass mark (0.2 eV and 25%, with differences under 50% off and 85% right in sign). RPBE met it. Trends between faces are barely tested. No measured case had a halogen, a precursor or a large ligand, or was on Mo or a silicide.", "A random 162 steps were searched again on PET-MAD alone, about three times as hard and from another seed. In rev-vdW-DF2 its top was over 0.1 eV lower (about 14% of a typical barrier) in 24, and that much higher in 11. Only 10 of the lower ones were converged saddles that lead to the products, and those were at most 0.5 eV lower.", "As a test of the program alone, VASP made r²SCAN+rVV10 single points on the same structures for 1099 steps of smaller fragments without spin. Its barriers differed from our DFT code's by a mean 0.004 eV (0.6% of their mean size), and by at most 0.03."], "outcome": "On the lowest proposed path DFT couldn't converge this step's saddle, so the barrier is only an estimate, which may be too high or too low. The top is no stationary point: DFT relaxed it with its reacting coordinates held where PET-MAD's path was highest, and with springs on any other bond within the adsorbate that was about to part. Its distances from the slab were held too, as a first relaxation slid away from that point or was otherwise unsound. ", "reaction_energy_eV": {"rev-vdW-DF2": -0.63, "r²SCAN+rVV10": -0.72, "optB88-vdW": -0.6, "RPBE": -0.28, "range": "0.44 eV, 79% of their mean size (0.12 eV without RPBE)", "signs": "agree"}, "in_rev-vdW-DF2": {"apart": {"SiF2I2*": "no bond to the slab", "F*": "F to 1 Si and 1 Ti", "SiFI2*": "Si to 1 Si"}, "at_the_top": {"bonds_to_the_slab_Å": "none, and the nearest contact is 2.34 Å", "own_bonds_Å": {"F1–Si2": 1.67, "Si2–F3": 1.59, "Si2–I4": 2.42, "Si2–I5": 2.42}, "bader_charge_e": -0.09, "bader_charges_e": {"F1": -0.88, "Si2": 2.51, "F3": -0.85, "I4": -0.43, "I5": -0.44}, "work_function_eV": {"clean": 4.95, "with_it": 4.84}, "largest_move_of_a_slab_atom_Å": 0.09, "wavenumbers_cm-1": "14i 7 20 34 37 45 76 138 150 202 217 383 455 641 866", "structure_Å": "F1 0.00 0.00 2.01; Si2 0.75 1.15 2.97; F3 0.31 0.54 4.37; I4 -0.28 3.34 2.91; I5 3.16 1.02 2.94"}}, "notes": ["SiF2I2* is taken as it lands from the gas, with no full bond from its Si to the slab. A form with one may be much lower, and may be the one in which it lands on another face.", "In RPBE the reactant lies above the free molecule at this structure, so that method's rates here mean little."], "run_times": ["a search for a fragment's poses with the learned potential PET-MAD (95 atoms): 759 s on 16 vCPUs (Intel Xeon).", "a search for a step's saddles with the learned potential PET-MAD (95 atoms): 4,428 s on 16 vCPUs (Intel Xeon).", "rev-vdW-DF2 search for a saddle and its ends in our DFT code, with the learned potential PET-MAD choosing the steps (95 atoms): 12,904 s on 16 vCPUs (Intel Xeon).", "rev-vdW-DF2 relaxation of a slab in our DFT code (90 atoms): 52 s on 16 vCPUs (Intel Xeon).", "rev-vdW-DF2 single point on a slab in our DFT code, with a search for lower electronic states, 3 runs (90 to 95 atoms): 22 to 369 s each on 16 vCPUs (AMD EPYC, Intel Xeon).", "r²SCAN+rVV10 single point on a slab in our DFT code, with a search for lower electronic states, 2 runs (90 to 95 atoms): 124 to 212 s each on 16 vCPUs (AMD EPYC).", "optB88-vdW single point on a slab in our DFT code, with a search for lower electronic states, 2 runs (90 to 95 atoms): 68 to 102 s each on 16 vCPUs (Intel Xeon).", "RPBE single point on a slab in our DFT code, with a search for lower electronic states, 2 runs (90 to 95 atoms): 38 to 46 s each on 16 vCPUs (AMD EPYC).", "searches for saddles and their ends with a learned potential, and not DFT (95 atoms): 14 s on one shared H100.", "rev-vdW-DF2 relaxation of a held top in our DFT code, with the learned potential PET-MAD choosing the steps (95 atoms): 59 s on 16 vCPUs (AMD EPYC).", "rev-vdW-DF2 force constants of an adsorbate by finite differences in our DFT code (95 atoms): 539 s on 16 vCPUs (AMD EPYC)."]}